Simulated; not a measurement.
{"material": "amorphous Ta₅₂Ti₂₁Ge₂₀Nb₇ oxide", "nominal_atomic_percent": {"Ge": 6.07, "Nb": 2.12, "O": 69.65, "Ta": 15.78, "Ti": 6.37}, "how_its_cells_were_made": "The learned potential PET-MAD-S 1.6 cooled 6 melts of about 100 atoms (starting temperature 3800 to 4400 K) at 85 to 96 K/ps, with its pressure corrected to DFT's, to 45% of their starting temperature, and then to 300 K in a few ps. VASP, in r²SCAN+rVV10 without spin, then relaxed each glass's atoms and volume at 0 K. Springs kept the hot anions from pairing. So fast a quench leaves more disorder than a real glass has, and the composition may really crystallise or unmix.", "cells": 6, "density": {"method": "The volume that VASP's r²SCAN+rVV10 gave after the learned potential's quench.", "known_error": "It was 4% from the measured density (root mean square) in 45 oxide glasses and dense films.", "g_per_cm3": 5.89}, "thermal_conductivity": {"method": "Calculated by the harmonic theory of Allen and Feldman, in r²SCAN+rVV10 without spin, by our plane-wave PAW DFT code. That relaxed each cell's atoms again at its volume, to 0.003 eV/Å, and found its force constants by perturbation theory, at 500 eV and Γ. They were interpolated to 4×4×4 wavevectors, with the long-ranged forces of the Born charges. A mode's diffusivity sums its couplings to the others by the heat flux, and we gave that sum's delta function a Gaussian's standard deviation of 1.1 to 1.2 meV, which is four spacings of the lower half of the modes. The modes have Bose–Einstein statistics, and the structure is frozen at every temperature. Anharmonicity, the long free paths of sound waves, any electrons' heat and a film's interfaces are left out.", "known_error": "It usually reads low, and it failed its check on films. For about 55 bulk oxide glasses at room temperature, it gave a median 0.8 of the measured value, and 0.65 to 1.1 for eight in ten. About a quarter of those were measured as diffusivities, which we multiplied by our own heat capacities. For 19 oxide and nitride films the median was 0.8 too, but that range was 0.5 to 1.6, and it predicted the changes between one laboratory's films no better than assuming none. In–Zn and In–Ga–Zn oxides read 0.45 to 0.75, and no oxide of Hf or Zr could be checked. Other temperatures are nearly unchecked, and the cold values can be much lower still, as Si₃N₄'s was at 100 K.", "numerical_tests": "In tests on three to fourteen oxide cells each, other k-points, a higher cutoff or HSE06 moved the value at 300 K by under 2%. Twice the atoms moved Al₂O₃'s by 2%, and SiO₂'s by −1 ± 8%. VASP's force constants, with our own sum, agreed within 3% in two cells.", "cautions": ["Some of these results are doubtful; see the notes after them."], "at_300_k_w_per_m_k": 0.673, "its_standard_error_over_the_cells": 0.02, "by_cell_at_300_k_w_per_m_k": {"1": 0.703, "2": 0.663, "3": 0.604, "4": 0.633, "5": 0.685, "6": 0.751}, "thermal_diffusivity_at_300_k_mm2_per_s": 0.31, "by_temperature_w_per_m_k": {"100 K": 0.351, "150 K": 0.472, "200 K": 0.56, "250 K": 0.624, "300 K": 0.673, "400 K": 0.738, "500 K": 0.777, "600 K": 0.801}, "notes_on_the_results": {"cautions": ["In cells 1 and 2, some interpolated modes away from Γ are imaginary, and are left out."]}}, "minimum_thermal_conductivity": {"method": "Cahill and Pohl's formula, for comparison, with the speeds of sound from Voigt's averages of VASP's r²SCAN+rVV10 elastic constants. For those a learned potential proposed how the ions follow a strain.", "known_error": "For about 75 oxides and nitrides, the value at 300 K was a median 1.0 times the measured one, and 0.7 to 1.6 for eight in ten. Such cells' Young's moduli average about a fifth under the measured ones, so the speeds are probably a tenth low.", "longitudinal_and_transverse_speeds_km_per_s": [4.25, 2.37], "at_300_k_w_per_m_k": 0.8, "at_high_temperature_w_per_m_k": 0.87}, "thermodynamics": {"method": "Our harmonic sums over the same r²SCAN+rVV10 modes of our DFT code, at constant volume.", "known_error": "They weren't checked against measurements. They leave out anharmonicity, expansion, the glass transition and the configurational entropy.", "heat_capacity_j_per_g_k": {"100 K": 0.154, "150 K": 0.23, "200 K": 0.289, "250 K": 0.334, "300 K": 0.368, "400 K": 0.415, "500 K": 0.442, "600 K": 0.46}, "vibrational_entropy_at_300_k_j_per_k_and_mole_of_atoms": 19.5, "zero_point_energy_mev_per_atom": 74.0}, "vibrations": {"method": "Our sums over the same harmonic r²SCAN+rVV10 modes and Allen–Feldman diffusivities of our DFT code, with the cells pooled. A participation ratio is 1 where all atoms share a mode's energy equally.", "known_error": "They weren't checked against measurements. In four cells of various glasses, VASP's wavenumbers agreed within about 5 cm⁻¹ (root mean square). So small a cell describes the lowest band poorly, and overstates a localised mode's participation ratio.", "columns": ["per cent of the modes", "their mean diffusivity in mm²/s", "per cent of the conductivity at 300 K", "their mean participation ratio at Γ", "per cent of the infrared intensity at Γ, by the Born charges of every cell"], "by_wavenumber_per_cm": {"0 to 100": [9.9, 0.536, 23.3, 0.25, 0.6], "100 to 200": [16.7, 0.351, 25.0, 0.39, 4.4], "200 to 300": [16.9, 0.299, 20.0, 0.41, 11.1], "300 to 400": [13.4, 0.249, 11.9, 0.36, 12.9], "400 to 500": [11.7, 0.194, 7.0, 0.27, 12.2], "500 to 600": [8.8, 0.183, 4.1, 0.2, 15.6], "600 to 700": [7.1, 0.229, 3.4, 0.19, 22.2], "700 to 800": [5.8, 0.248, 2.4, 0.2, 12.5], "800 to 900": [4.5, 0.326, 1.9, 0.22, 5.2], "900 to 1000": [4.8, 0.224, 1.1, 0.16, 3.1], "1000 to 1100": [0.4, 0.034, 0.0, 0.06, 0.2]}}, "dielectric_response": {"method": "Perturbation theory in r²SCAN+rVV10 by our DFT code, on a shifted 2×2×2 mesh, with the ions' part from the harmonic modes at Γ. One soft mode can dominate that part in a cell, so these are medians over every cell.", "known_error": "These weren't themselves checked against measurements. In 356 oxide cells both constants were a median 2% above those of a method in VASP, whose static constant erred by about 25% against measured oxides. That one was 1.6 to 1.8 times too high for five of nine films with much La or Zr, and only 0.4 to 0.6 of the four highest measured constants, those of Nb₂O₅, SrTa₂O₆, LaLuO₃ and a bismuth borate.", "electronic_dielectric_constant": 4.14, "static_dielectric_constant": 18.4, "mean_born_charges_e": {"Ge": 4.02, "Nb": 5.87, "O": -2.38, "Ta": 6.08, "Ti": 5.05}}, "run_times": ["r²SCAN+rVV10 relaxation, perturbation theory with a field and Allen–Feldman sums in our DFT code, 6 runs (99 to 102 atoms): 458 to 642 s each on 16 vCPUs (AMD EPYC)."]}